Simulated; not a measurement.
{"formula": "HgBeS2", "space_group": "Cm", "property": "elastic stiffness", "method": {"name": "r²SCAN, from the stresses under strains of about 1% with the atoms relaxed, at 0 K", "program": "dft", "known_error": "In our tests of r²SCAN on semiconductors and insulators without moments, the bulk modulus was typically 6% from the measured one (167 crystals), and the shear modulus 4%, mostly too high (57)."}, "notes": ["The constants are the independent ones, in Voigt's notation, with x along a and y in the plane of a and b.", "The first three moduli are a polycrystal's, as Hill's means of Reuss's and Voigt's bounds, and they give the sound speeds and the Debye temperature. The hydrostatic bulk modulus is a single crystal's, in the limit of zero pressure. The minimum conductivity is Cahill's estimate of what vibrations alone would carry in the same solid fully disordered, at high temperature, and isn't the crystal's.", "An elastically stable crystal can still have unstable vibrations.", "The values leave out spin–orbit coupling.", "The remaining notes are on the crystal's structure and ground state.", "The gap in r²SCAN is typically 20 to 30% too narrow, by our tests."], "structure": {"cell": {"a": 12.43, "b": 3.705, "c": 6.781, "beta": 98.11}, "sites": [["Hg", "2a", 0, 0, 0], ["Hg", "2a", 0.2387, 0, 0.713], ["Be", "2a", 0.4894, 0, 0.4629], ["Be", "2a", 0.7501, 0, 0.2336], ["S", "2a", 0.2088, 0, 0.075], ["S", "2a", 0.4451, 0, 0.7473], ["S", "2a", 0.66, 0, 0.4761], ["S", "2a", 0.9224, 0, 0.3217]], "relaxed_in": "r²SCAN", "starting_structure": "a calculated one from the Alexandria database"}, "values": {"bulk_modulus_GPa": 74.2, "shear_modulus_GPa": 33.2, "young_modulus_GPa": 86.6, "poisson_ratio": 0.31, "elastically_stable": true, "elastic_constants_GPa": {"C11": 132, "C12": 34.8, "C13": 53.5, "C22": 113, "C23": 57.9, "C33": 137, "C44": 39.7, "C55": 33.3, "C66": 23.6, "C15": 0.5, "C25": 5.9, "C35": -12.1, "C46": 7.8}, "density_g_per_cm3": 5.88, "hydrostatic_bulk_modulus_GPa": 73.3, "bulk_modulus_bounds_GPa": [73.3, 75.0], "shear_modulus_bounds_GPa": [31.3, 35.1], "universal_anisotropy_index": 0.63, "bulk_over_shear_modulus": 2.24, "young_moduli_along_x_y_z_GPa": [109, 83.8, 90.7], "linear_compressibilities_along_x_y_z_per_TPa": [4.85, 5.87, 2.91], "longitudinal_sound_speed_km_per_s": 4.49, "transverse_sound_speed_km_per_s": 2.37, "mean_sound_speed_km_per_s": 2.65, "debye_temperature_K": 294, "minimum_lattice_thermal_conductivity_W_per_m_K": 0.71}, "ground_state": {"method": "r²SCAN", "program": "dft", "energy_above_hull_meV_per_atom": 78, "magnetic_order": "none"}, "run_times": {"this_property": ["r²SCAN relaxation in a fixed cell for the elastic constants, 9 runs (8 atoms, 128 k-points): from 7 s (3 steps) to 19 s (5 steps) on 16 vCPUs (AMD EPYC), summing to 1.8 min."]}}